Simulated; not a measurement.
{"series": "The Σ75 (7-51)[11-2] symmetric tilt boundary in rock salt crystals", "what_changes": "the crystal", "about": "These values are gathered from the members' own records, and the series may have further members that aren't given here. A pair of members is compared in the methods that have both. The methods disagree on it if two put it in opposite orders, each by more than any stated margin, and it's otherwise too close to tell if one is within that margin. Signs are counted likewise. A percentage is null where the mean size is within the margin. Agreement between methods doesn't show that they're right.", "quantities": [{"quantity": "the boundary's energy, in J/m²", "methods_and_checks": [{"for": ["HfN", "TaC", "TiC"], "about": "DFT at 0 K in the DFT code, on the lowest form that a search with potentials found, but for any that was set aside. r²SCAN relaxed it, and PBEsol and RPBE are single points, scaled to their own bulk volumes. The boundary has the crystal's own composition. The parted faces keep the boundary's repeat, with no larger reconstruction, and may keep part of the boundary. A larger repeat or a further search may find a weaker cut. Our energies of conducting compounds' boundaries have no lab check, as we found no usable measurement."}, {"for": ["MgO"], "about": "DFT at 0 K in the DFT code, on the lowest form that a search with potentials found, but for any that was set aside. r²SCAN relaxed it, and HSE06 and PBEsol are single points, scaled to their own bulk volumes. The boundary has the crystal's own composition. The parted faces keep the boundary's repeat, or a small multiple of it, with no larger reconstruction, and may keep part of the boundary. A larger repeat or a further search may find a weaker cut. Too few measurements could be compared to pass or fail our energies of oxides' boundaries. The mean error of r²SCAN was 0.83 J/m² for 2 loosely measured polycrystals, MgO and Al₂O₃ (45% of their size). Two or three ordered boundaries stood for each."}, {"for": ["TiN", "ZrN"], "about": "DFT at 0 K in the DFT code, on the lowest form that a search with potentials found, but for any that was set aside. r²SCAN relaxed it, and PBEsol and RPBE are single points, scaled to their own bulk volumes. The boundary has the crystal's own composition. The parted faces keep the boundary's repeat, or a small multiple of it, with no larger reconstruction, and may keep part of the boundary. A larger repeat or a further search may find a weaker cut. Our energies of conducting compounds' boundaries have no lab check, as we found no usable measurement."}], "members": [{"member": "HfN", "r²SCAN": 1.876, "PBEsol": 2.224, "RPBE": 1.64}, {"member": "MgO", "r²SCAN": 2.262, "HSE06": 2.214, "PBEsol": 2.126}, {"member": "TaC", "note": "Few or none of the search's random starts led straight to this form, so a lower one may well exist. The grains are distorted even in their middles (an atom's neighbours lie up to 0.13 Å from their places), so the two boundaries interact. ", "r²SCAN": 2.342, "PBEsol": 2.506, "RPBE": 2.149}, {"member": "TiC", "r²SCAN": 2.368, "PBEsol": 2.369, "RPBE": 2.076}, {"member": "TiN", "r²SCAN": 2.356, "PBEsol": 2.451, "RPBE": 2.008}, {"member": "ZrN", "r²SCAN": 2.146, "PBEsol": 2.41, "RPBE": 1.905}], "agreement": {"margin": 0.02, "all methods": {"on_each_member's_sign": {"agree": 6, "disagree": 0}, "on_each_pair's_order": {"agree": 9, "disagree": 5, "too_close_to_tell": 1}}, "PBEsol against r²SCAN": {"on_each_member's_sign": {"agree": 6, "disagree": 0}, "on_each_pair's_order": {"agree": 9, "disagree": 4, "too_close_to_tell": 2}, "mean_difference": 0.123, "mean_absolute_difference_as_percent_of_the_mean_size": 7.6, "mean_absolute_difference_in_changes_between_members_as_percent_of_their_mean_size": 103.4}, "RPBE against r²SCAN": {"on_each_member's_sign": {"agree": 5, "disagree": 0}, "on_each_pair's_order": {"agree": 7, "disagree": 1, "too_close_to_tell": 2}, "mean_difference": -0.262, "mean_absolute_difference_as_percent_of_the_mean_size": 11.8, "mean_absolute_difference_in_changes_between_members_as_percent_of_their_mean_size": 30.7}}}, {"quantity": "the work of separation, in J/m²", "methods_and_checks": [{"for": ["HfN", "TaC", "TiC"], "about": "DFT at 0 K in the DFT code, on the lowest form that a search with potentials found, but for any that was set aside. r²SCAN relaxed it, and PBEsol and RPBE are single points, scaled to their own bulk volumes. The boundary has the crystal's own composition. The parted faces keep the boundary's repeat, with no larger reconstruction, and may keep part of the boundary. A larger repeat or a further search may find a weaker cut. Our energies of conducting compounds' boundaries have no lab check, as we found no usable measurement."}, {"for": ["MgO"], "about": "DFT at 0 K in the DFT code, on the lowest form that a search with potentials found, but for any that was set aside. r²SCAN relaxed it, and HSE06 and PBEsol are single points, scaled to their own bulk volumes. The boundary has the crystal's own composition. The parted faces keep the boundary's repeat, or a small multiple of it, with no larger reconstruction, and may keep part of the boundary. A larger repeat or a further search may find a weaker cut. Too few measurements could be compared to pass or fail our energies of oxides' boundaries. The mean error of r²SCAN was 0.83 J/m² for 2 loosely measured polycrystals, MgO and Al₂O₃ (45% of their size). Two or three ordered boundaries stood for each."}, {"for": ["TiN", "ZrN"], "about": "DFT at 0 K in the DFT code, on the lowest form that a search with potentials found, but for any that was set aside. r²SCAN relaxed it, and PBEsol and RPBE are single points, scaled to their own bulk volumes. The boundary has the crystal's own composition. The parted faces keep the boundary's repeat, or a small multiple of it, with no larger reconstruction, and may keep part of the boundary. A larger repeat or a further search may find a weaker cut. Our energies of conducting compounds' boundaries have no lab check, as we found no usable measurement."}], "members": [{"member": "HfN", "r²SCAN": 3.14, "PBEsol": 3.28, "RPBE": 2.38}, {"member": "MgO", "r²SCAN": 1.94, "HSE06": 1.71, "PBEsol": 1.81}, {"member": "TaC", "note": "Few or none of the search's random starts led straight to this form, so a lower one may well exist. The grains are distorted even in their middles (an atom's neighbours lie up to 0.13 Å from their places), so the two boundaries interact. ", "r²SCAN": 3.38, "PBEsol": 3.71, "RPBE": 2.74}, {"member": "TiC", "r²SCAN": 3.94, "PBEsol": 4.09, "RPBE": 3.15}, {"member": "TiN", "r²SCAN": 2.53, "PBEsol": 2.64, "RPBE": 1.71}, {"member": "ZrN", "r²SCAN": 2.94, "PBEsol": 3.12, "RPBE": 2.29}], "agreement": {"margin": 0.04, "all methods": {"on_each_member's_sign": {"agree": 6, "disagree": 0}, "on_each_pair's_order": {"agree": 15, "disagree": 0}}, "PBEsol against r²SCAN": {"on_each_member's_sign": {"agree": 6, "disagree": 0}, "on_each_pair's_order": {"agree": 15, "disagree": 0}, "mean_difference": 0.13, "mean_absolute_difference_as_percent_of_the_mean_size": 5.8, "mean_absolute_difference_in_changes_between_members_as_percent_of_their_mean_size": 19.8}, "RPBE against r²SCAN": {"on_each_member's_sign": {"agree": 5, "disagree": 0}, "on_each_pair's_order": {"agree": 10, "disagree": 0}, "mean_difference": -0.732, "mean_absolute_difference_as_percent_of_the_mean_size": 23.0, "mean_absolute_difference_in_changes_between_members_as_percent_of_their_mean_size": 15.3}}}, {"quantity": "the excess volume, in Å³/Å²", "methods_and_checks": [{"for": ["HfN", "TaC", "TiC"], "about": "DFT at 0 K in the DFT code, on the lowest form that a search with potentials found, but for any that was set aside. r²SCAN relaxed it, and PBEsol and RPBE are single points, scaled to their own bulk volumes. The boundary has the crystal's own composition. The parted faces keep the boundary's repeat, with no larger reconstruction, and may keep part of the boundary. A larger repeat or a further search may find a weaker cut. Our energies of conducting compounds' boundaries have no lab check, as we found no usable measurement."}, {"for": ["MgO"], "about": "DFT at 0 K in the DFT code, on the lowest form that a search with potentials found, but for any that was set aside. r²SCAN relaxed it, and HSE06 and PBEsol are single points, scaled to their own bulk volumes. The boundary has the crystal's own composition. The parted faces keep the boundary's repeat, or a small multiple of it, with no larger reconstruction, and may keep part of the boundary. A larger repeat or a further search may find a weaker cut. Too few measurements could be compared to pass or fail our energies of oxides' boundaries. The mean error of r²SCAN was 0.83 J/m² for 2 loosely measured polycrystals, MgO and Al₂O₃ (45% of their size). Two or three ordered boundaries stood for each."}, {"for": ["TiN", "ZrN"], "about": "DFT at 0 K in the DFT code, on the lowest form that a search with potentials found, but for any that was set aside. r²SCAN relaxed it, and PBEsol and RPBE are single points, scaled to their own bulk volumes. The boundary has the crystal's own composition. The parted faces keep the boundary's repeat, or a small multiple of it, with no larger reconstruction, and may keep part of the boundary. A larger repeat or a further search may find a weaker cut. Our energies of conducting compounds' boundaries have no lab check, as we found no usable measurement."}], "members": [{"member": "HfN", "r²SCAN": 0.74}, {"member": "MgO", "r²SCAN": 0.46}, {"member": "TaC", "note": "Few or none of the search's random starts led straight to this form, so a lower one may well exist. The grains are distorted even in their middles (an atom's neighbours lie up to 0.13 Å from their places), so the two boundaries interact. ", "r²SCAN": 0.49}, {"member": "TiC", "r²SCAN": 0.26}, {"member": "TiN", "r²SCAN": 0.48}, {"member": "ZrN", "r²SCAN": 0.73}]}]}